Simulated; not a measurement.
{"formula": "C12H17MnN3", "space_group": "P-1", "property": "electric field gradients and quadrupole couplings", "method": {"name": "r²SCAN+rVV10", "program": "dft", "known_error": "In our tests on 74 crystals, none a known magnet or with a U, 83 quadrupole couplings lay typically 10% from the measured ones, but small ones can be far off, and in four salts with nearly degenerate d orbitals Fe's Mössbauer splittings were mostly 1.6 to 3 times too large."}, "notes": ["The gradients are for atoms at rest. Vzz is the tensor's principal value of largest size. A coupling is the size of eQVzz/h, for the isotope's tabulated quadrupole moment Q (Stone, IAEA, INDC(NDS)-0833, 2021). A site's number counts its element's sites in the structure's order.", "The gradients are those of the magnetic state, whose order, uneven filling of the orbitals or slight distortion can give a site a gradient or an asymmetry that the structure's symmetry forbids. Where it makes a site's atoms differ, the largest is given. An NQR line leaves out the hyperfine field of that order, which would split it.", "Our tests had no ²H, and no ¹⁴N in a molecule. Where water or a CH₃, NH₃ or NH₄ group turns, a measured coupling is an average, and can be far smaller.", "The remaining notes are on the crystal's structure and ground state.", "Without a U, the gap in r²SCAN+rVV10 of a compound with moments on an open d shell can be several times too narrow.", "r²SCAN+rVV10 can choose the wrong magnetic order, or give one to a crystal that really has none."], "structure": {"cell": {"a": 7.93, "b": 8.844, "c": 9.184, "alpha": 78.08, "beta": 67.36, "gamma": 82.25}, "sites": [["N", "2i", 0.0126, 0.3149, 0.2209], ["N", "2i", 0.1633, 0.6208, 0.928], ["N", "2i", 0.2887, 0.7718, 0.6684], ["H", "2i", 0.0516, 0.0607, 0.8732], ["H", "2i", 0.0967, 0.8542, 0.3882], ["H", "2i", 0.1326, 0.138, 0.3464], ["H", "2i", 0.1304, 0.3243, 0.3854], ["H", "2i", 0.1046, 0.315, 0.6469], ["H", "2i", 0.1957, 0.6744, 0.4524], ["H", "2i", 0.1974, 0.9811, 0.5573], ["H", "2i", 0.2618, 0.7801, 0.0142], ["H", "2i", 0.3144, 0.0356, 0.9967], ["H", "2i", 0.3208, 0.5831, 0.0689], ["H", "2i", 0.387, 0.8782, 0.4317], ["H", "2i", 0.4033, 0.4434, 0.6238], ["H", "2i", 0.4382, 0.9188, 0.7175], ["H", "2i", 0.4098, 0.2775, 0.1438], ["H", "2i", 0.4318, 0.2041, 0.4224], ["H", "2i", 0.4701, 0.4283, 0.2116], ["H", "2i", 0.4641, 0.7319, 0.1619], ["Mn", "2i", 0.1388, 0.3754, 0.9663], ["C", "2i", 0.048, 0.247, 0.3648], ["C", "2i", 0.1271, 0.784, 0.4892], ["C", "2i", 0.1488, 0.6963, 0.7869], ["C", "2i", 0.1618, 0.1371, 0.8356], ["C", "2i", 0.1907, 0.2701, 0.715], ["C", "2i", 0.2551, 0.8651, 0.5308], ["C", "2i", 0.2991, 0.124, 0.901], ["C", "2i", 0.3047, 0.669, 0.9701], ["C", "2i", 0.3469, 0.3392, 0.7042], ["C", "2i", 0.414, 0.2493, 0.8201], ["C", "2i", 0.453, 0.8012, 0.6911], ["C", "2i", 0.4836, 0.6847, 0.8262]], "relaxed_in": "r²SCAN+rVV10", "starting_structure": "a measured one from the Crystallography Open Database"}, "values": {"sites": {"N1": {"Vzz_1e21_V_per_m2": 6.44, "asymmetry": 0.31, "isotope": "14N", "quadrupole_coupling_size_MHz": 3.19, "highest_NQR_line_MHz": 2.64}, "N2": {"Vzz_1e21_V_per_m2": 6.61, "asymmetry": 0.8, "isotope": "14N", "quadrupole_coupling_size_MHz": 3.27, "highest_NQR_line_MHz": 3.1}, "N3": {"Vzz_1e21_V_per_m2": -9.99, "asymmetry": 0.02, "isotope": "14N", "quadrupole_coupling_size_MHz": 4.93, "highest_NQR_line_MHz": 3.72}, "H1": {"Vzz_1e21_V_per_m2": 2.99, "asymmetry": 0.07, "isotope": "2H", "quadrupole_coupling_size_MHz": 0.207, "highest_NQR_line_MHz": 0.159}, "H2": {"Vzz_1e21_V_per_m2": 2.76, "asymmetry": 0.01, "isotope": "2H", "quadrupole_coupling_size_MHz": 0.191, "highest_NQR_line_MHz": 0.144}, "H3": {"Vzz_1e21_V_per_m2": 2.64, "asymmetry": 0.04, "isotope": "2H", "quadrupole_coupling_size_MHz": 0.182, "highest_NQR_line_MHz": 0.138}, "H4": {"Vzz_1e21_V_per_m2": 2.71, "asymmetry": 0.04, "isotope": "2H", "quadrupole_coupling_size_MHz": 0.187, "highest_NQR_line_MHz": 0.142}, "H5": {"Vzz_1e21_V_per_m2": 3.03, "asymmetry": 0.07, "isotope": "2H", "quadrupole_coupling_size_MHz": 0.209, "highest_NQR_line_MHz": 0.161}, "H6": {"Vzz_1e21_V_per_m2": 2.73, "asymmetry": 0.02, "isotope": "2H", "quadrupole_coupling_size_MHz": 0.189, "highest_NQR_line_MHz": 0.142}, "H7": {"Vzz_1e21_V_per_m2": 2.61, "asymmetry": 0.05, "isotope": "2H", "quadrupole_coupling_size_MHz": 0.18, "highest_NQR_line_MHz": 0.137}, "H8": {"Vzz_1e21_V_per_m2": 2.63, "asymmetry": 0.04, "isotope": "2H", "quadrupole_coupling_size_MHz": 0.182, "highest_NQR_line_MHz": 0.138}, "H9": {"Vzz_1e21_V_per_m2": 3.0, "asymmetry": 0.07, "isotope": "2H", "quadrupole_coupling_size_MHz": 0.208, "highest_NQR_line_MHz": 0.16}, "H10": {"Vzz_1e21_V_per_m2": 2.73, "asymmetry": 0.06, "isotope": "2H", "quadrupole_coupling_size_MHz": 0.188, "highest_NQR_line_MHz": 0.144}, "H11": {"Vzz_1e21_V_per_m2": 2.66, "asymmetry": 0.07, "isotope": "2H", "quadrupole_coupling_size_MHz": 0.184, "highest_NQR_line_MHz": 0.141}, "H12": {"Vzz_1e21_V_per_m2": 3.0, "asymmetry": 0.07, "isotope": "2H", "quadrupole_coupling_size_MHz": 0.207, "highest_NQR_line_MHz": 0.159}, "H13": {"Vzz_1e21_V_per_m2": 2.56, "asymmetry": 0.05, "isotope": "2H", "quadrupole_coupling_size_MHz": 0.177, "highest_NQR_line_MHz": 0.135}, "H14": {"Vzz_1e21_V_per_m2": 2.74, "asymmetry": 0.02, "isotope": "2H", "quadrupole_coupling_size_MHz": 0.189, "highest_NQR_line_MHz": 0.143}, "H15": {"Vzz_1e21_V_per_m2": 2.62, "asymmetry": 0.06, "isotope": "2H", "quadrupole_coupling_size_MHz": 0.181, "highest_NQR_line_MHz": 0.138}, "H16": {"Vzz_1e21_V_per_m2": 2.74, "asymmetry": 0.02, "isotope": "2H", "quadrupole_coupling_size_MHz": 0.189, "highest_NQR_line_MHz": 0.143}, "H17": {"Vzz_1e21_V_per_m2": 3.03, "asymmetry": 0.07, "isotope": "2H", "quadrupole_coupling_size_MHz": 0.209, "highest_NQR_line_MHz": 0.161}, "Mn": {"Vzz_1e21_V_per_m2": 5.2, "asymmetry": 0.54, "Vzz_axis": "at 68° to its shortest bond (to N)", "isotope": "55Mn", "quadrupole_coupling_size_MHz": 41.5, "highest_NQR_line_MHz": 11.9}, "C1": {"Vzz_1e21_V_per_m2": 1.95, "asymmetry": 0.25}, "C2": {"Vzz_1e21_V_per_m2": -0.37, "asymmetry": 0.73}, "C3": {"Vzz_1e21_V_per_m2": 2.24, "asymmetry": 0.8}, "C4": {"Vzz_1e21_V_per_m2": 1.42, "asymmetry": 0.08}, "C5": {"Vzz_1e21_V_per_m2": 1.49, "asymmetry": 0.11}, "C6": {"Vzz_1e21_V_per_m2": 2.84, "asymmetry": 0.29}, "C7": {"Vzz_1e21_V_per_m2": 1.4, "asymmetry": 0.17}, "C8": {"Vzz_1e21_V_per_m2": 2.04, "asymmetry": 0.27}, "C9": {"Vzz_1e21_V_per_m2": 1.41, "asymmetry": 0.09}, "C10": {"Vzz_1e21_V_per_m2": 1.28, "asymmetry": 0.04}, "C11": {"Vzz_1e21_V_per_m2": 3.11, "asymmetry": 0.23}, "C12": {"Vzz_1e21_V_per_m2": -0.41, "asymmetry": 0.67}}}, "ground_state": {"method": "r²SCAN+rVV10", "program": "dft", "energy_above_hull_meV_per_atom": 163, "magnetic_order": "antiferromagnetic"}, "notes_on_the_results": {"notes": ["By Löwdin's projections, Mn's d orbitals hold 5.33 electrons, and dxy + dx²−y² − (dxz + dyz)/2 − dz² is +0.08, with z along the axis of Vzz. These counts move charge from anions to cations, so they compare only between sites with like neighbours, and to about 0.03 electron. A positive imbalance makes Vzz more positive, but uneven p orbitals, which aren't counted, often outweigh it.", "The remaining notes are on the crystal's structure and ground state.", "Its volume ends 6% smaller than in the measured structure from which it began. The calculation leaves out thermal and zero-point expansion."]}, "run_times": {"this_property": ["r²SCAN+rVV10 single point with electric field gradients (66 atoms, 80 k-points, spin-polarised): 3.5 min on 16 vCPUs (Intel Xeon).", "r²SCAN+rVV10 single point (66 atoms, 80 k-points, spin-polarised): 1.8 min on 16 vCPUs (AMD EPYC).", "Together these used 84 vCPU-minutes."]}}